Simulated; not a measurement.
{"formula": "MnCO3", "space_group": "R-3c", "property": "relaxed structure and ground state", "method": {"name": "SCAN", "program": "VASP 6.6.1", "in_general": "The crystal is relaxed with density functional theory in VASP, a plane-wave PAW code, using SCAN, a meta-GGA functional, with spin. DFT starts from a learned potential's guess (PET-MAD or PET-OMat) where that lies near the starting structure, and from the starting structure too where the guess goes far. A few collinear magnetic orders are tried wherever a moment survives, and the relaxation keeps the starting symmetry unless such an order lowers it. All this is at 0 K, for perfectly ordered crystals, without zero-point energy, spin–orbit coupling, a Hubbard U or long-range dispersion forces. VASP gives the energies, forces and stresses, and our own optimiser moves the atoms and the cell, with the stress corrected for the finite cutoff."}, "values": {"volume_Å3_per_atom": 10.13, "density_g_per_cm3": 3.77, "formation_energy_eV_per_atom": -1.74, "band_gap_eV": 3.41, "least_direct_gap_eV": 3.45, "magnetic_order": "antiferromagnetic", "net_spin_moment_μB_per_formula_unit": 0.0, "largest_atomic_spin_moment_μB": 4.25}, "structure": {"cell": {"a": 4.759, "c": 15.5}, "sites": [["Mn", "6b", 0, 0, 0], ["C", "6a", 0, 0, 0.25], ["O", "18e", 0.2697, 0, 0.25]], "relaxed_in": "SCAN", "starting_structure": "a measured one from the Crystallography Open Database", "before_relaxation": {"space_group": "R-3c", "cell": {"a": 4.773, "c": 15.642}, "sites": [["Mn", "6b", 0, 0, 0], ["C", "6a", 0, 0, 0.25], ["O", "18e", 0.2695, 0, 0.25]]}}, "measured": ["Measured at an unlisted temperature: a = 4.773 Å and c = 15.642 Å (Maslen et al., Acta Crystallographica B, 1995; COD 2101387). The relaxed volume is 1.5% smaller. In the measured cell, the relaxed fractional coordinates put every atom within 0.01 Å of its measured place."], "notes_on_the_results": {"notes": ["Relaxed MnCO₃: space group R-3c, 10 atoms in the primitive cell, 10.13 Å³ per atom, 3.77 g/cm³", "Neighbours: Mn has 6 O at 2.18 Å [MnO₆ octahedron]. C has 3 O at 1.28 Å. O has 1 C at 1.28 Å and 2 Mn at 2.18 Å. The shortest Mn–Mn distance is 3.77 Å.", "Formation energy: −1.740 eV per atom, from antiferromagnetic δ-Mn (space group Im-3m, not its usual form), graphite (space group P6_3/mmc) and O₂ molecules.", "Magnetism: antiferromagnetic, with no net moment. Spins are opposed in all of the Mn–Mn pairs at 3.77 Å and in none at 4.76 Å. The spins form alternating (001) layers, 2.6 Å apart. The moments within atomic spheres, whose radii are about 0.4 of each atom's shortest bond and so grow with it, are Mn ±4.25 μB.", "This is the lowest state found from six collinear starts. On the structure relaxed from parallel spins, rougher runs with fewer k-points give the states these energies in meV per Mn, by the share of Mn–Mn pairs that are opposed: this order (all at 3.77 Å and none at 4.76 Å), −23; 2/3 at 3.77 Å and 2/3 at 4.76 Å, −17.4; half at 3.77 Å and 2/3 at 4.76 Å, −14.2; 1/3 at 3.77 Å and 2/3 at 4.76 Å, −13.8; parallel, 0. With the full k-points, and relaxed only where that promised a gain, this state lies 23 meV per Mn below parallel spins. This order promised next to none, so its structure is the one to which the parallel start relaxed. In the rougher runs, another order has nearly this one's energy, and a gap in SCAN that is about 0.3 eV narrower. The list leaves out further states, from −8.0 up.", "Band gap (SCAN): 3.41 eV, indirect, from the zone-boundary point k = (0.5, 0, 0.5) to the zone-boundary point k = (0, 0, 1.5). The least direct gap is 3.45 eV, at the zone-boundary point k = (0, 0, 1.5). Here k is in the reciprocal axes of the conventional cell."]}, "run_times": {"this_calculation": ["VASP, SCAN single point, 9 runs (spin-polarised): from 2.4 min (10 atoms, 50 k-points, light settings) to 8.8 min (20 atoms, 32 k-points, light settings) on 4 vCPUs, summing to 49 min.", "VASP, SCAN single point (10 atoms, 200 k-points, spin-polarised): 3.3 min on 16 vCPUs (AMD EPYC).", "The learned potential PET-OMat, finite-difference Hessian to precondition DFT's relaxation (10 atoms): 15 s on 4 vCPUs (Intel Xeon).", "VASP, SCAN relaxation (10 atoms, 4×4×4 k-mesh, spin-polarised, 3 steps): 6.5 min on 16 vCPUs (AMD EPYC).", "VASP, SCAN single point with band energies (10 atoms, 200 k-points, bands at 189 k-points, spin-polarised): 11 min on 16 vCPUs (AMD EPYC).", "Together these used 8.7 vCPU-hours."]}}